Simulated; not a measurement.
{"formula": "C14H14MnN2O5S2", "space_group": "C2/c", "property": "one free layer's structure and bands, and the energy to peel it off the crystal", "method": {"name": "r²SCAN+rVV10, with HSE06 for the gap that is marked so", "program": "dft", "known_error": "Layers with moments or a Hubbard U are all but untested against measurement, and in our tests of r²SCAN+rVV10 on others its exfoliation energies lay within the wide scatter of measurements for three crystals and 35% under the one measurement for a fourth, the gaps of 11 monolayers were on average a fifth narrower than tunnelling spectra give on a substrate (which itself narrows them), and the ionisation energies of three dichalcogenides were within 0.15 eV of the usual values on a substrate, so that with the narrow gaps their affinities came out 0.4 to 0.6 eV too large, while wide-gap BN's ionisation energy was 1.5 eV too small. Those tests were all without HSE06."}, "notes": ["Here k is in the reciprocal vectors of the layer's cell.", "The layer's values leave out spin–orbit coupling.", "The free layer keeps the order of spins that it has within the crystal, and no other was tried.", "The shortest contact between the crystal's layers is H–O.", "The layer was relaxed with about 14 Å of vacuum between its images, keeping its symmetry, and wasn't tested for distortions or unstable vibrations. Its cell is converged to about 0.3% by its stress, with any steps made between relaxations in fixed cells.", "The space group and the ground state are the bulk crystal's, as are the sizes of the errors in the later notes, though their warnings about the method hold for the layer too.", "The remaining notes are on the crystal's structure and ground state.", "Without a U, the gap in r²SCAN+rVV10 of a compound with moments on an open d shell can be several times too narrow.", "r²SCAN+rVV10 can choose the wrong magnetic order, or give one to a crystal that really has none."], "caution": "Some of these results are doubtful; see the notes after them.", "values": {"exfoliation_energy_meV_per_Å2": 20.1, "exfoliation_energy_meV_per_atom": 26, "layer_band_gap_eV": 1.94, "layer_gap_is_direct": null, "layer_least_direct_gap_within_one_spin_eV": 2.01, "layer_least_direct_gap_at": "k = (0, 0.5)", "layer_band_gap_hse06_eV": 3.56, "layer_ionisation_energy_eV": 3.97, "layer_electron_affinity_eV": 2.03, "layer_magnetic_order": "ferromagnetic", "layer_net_moment_μB_per_formula_unit": 5.0, "layer_thickness_between_outermost_nuclei_Å": 8.6, "layer_strain_when_freed_percent": {"least": -2.5, "greatest": 0.3}, "layer_spacing_in_the_crystal_Å": 7.71, "shortest_contact_between_layers_Å": 2.15}, "structure": {"free_layer": {"layer_group_in_its_standard_setting": "c211", "cell": {"a": 6.152, "b": 8.445, "gamma": 111.36}, "columns": ["element", "x", "y", "height_Å", "moment_within_its_sphere_μB"], "atoms": [["N", 0.8521, 0.7388, -0.902, 0.01], ["N", 0.1133, 0.2612, 0.902, 0.01], ["H", 0.2358, 0.1008, -4.298, 0.0], ["H", 0.2335, 0.3024, -3.886, 0.0], ["H", 0.0544, 0.5067, -2.938, 0.0], ["H", 0.3491, 0.426, -1.709, 0.0], ["H", 0.183, 0.7649, -1.521, 0.0], ["H", 0.5338, 0.037, -0.716, 0.0], ["H", 0.5097, 0.6852, -0.366, 0.0], ["H", 0.8245, 0.3148, 0.366, 0.0], ["H", 0.4967, 0.963, 0.716, 0.0], ["H", 0.4181, 0.2351, 1.521, 0.0], ["H", 0.9231, 0.574, 1.709, 0.0], ["H", 0.5477, 0.4933, 2.938, 0.0], ["H", 0.9311, 0.6976, 3.886, 0.0], ["H", 0.135, 0.8992, 4.298, 0.0], ["Mn", 0.9632, 0.0, 0.0, 4.22], ["C", 0.2935, 0.2023, -3.553, 0.0], ["C", 0.6884, 0.4449, -2.495, 0.0], ["C", 0.9274, 0.542, -2.387, 0.0], ["C", 0.1776, 0.1289, -2.23, 0.0], ["C", 0.5354, 0.4961, -1.727, 0.0], ["C", 0.9998, 0.6855, -1.596, 0.0], ["C", 0.6249, 0.6419, -0.96, 0.0], ["C", 0.983, 0.3581, 0.96, 0.0], ["C", 0.3142, 0.3145, 1.596, 0.0], ["C", 0.0392, 0.5039, 1.727, 0.0], ["C", 0.0487, 0.8711, 2.23, 0.0], ["C", 0.3854, 0.458, 2.387, 0.0], ["C", 0.2435, 0.5551, 2.495, 0.0], ["C", 0.0912, 0.7977, 3.553, 0.0], ["O", 0.9773, 0.1299, -2.026, 0.02], ["O", 0.2818, 0.0686, -1.404, 0.02], ["O", 0.6123, 0.0, 0.0, 0.01], ["O", 0.2132, 0.9314, 1.404, 0.02], ["O", 0.8474, 0.8701, 2.026, 0.02], ["S", 0.6065, 0.2724, -3.577, 0.0], ["S", 0.3341, 0.7276, 3.577, 0.0]], "relaxed_in": "r²SCAN+rVV10"}, "bulk_crystal": {"cell": {"a": 15.68, "b": 6.307, "c": 15.436, "beta": 93.2}, "sites": [["N", "8f", 0.1342, 0.0135, 0.3078], ["H", "8f", 0.0159, 0.4724, 0.2039], ["H", "8f", 0.0323, 0.2094, 0.4733], ["H", "8f", 0.1365, 0.1146, 0.4982], ["H", "8f", 0.1277, 0.305, 0.837], ["H", "8f", 0.1547, 0.3298, 0.2838], ["H", "8f", 0.2086, 0.1482, 0.6321], ["H", "8f", 0.2341, 0.1844, 0.077], ["Mn", "4e", 0, 0.0274, 0.25], ["C", "8f", 0.0557, 0.1322, 0.6066], ["C", "8f", 0.0862, 0.2162, 0.5216], ["C", "8f", 0.1666, 0.8365, 0.3452], ["C", "8f", 0.1813, 0.1902, 0.3162], ["C", "8f", 0.2098, 0.4808, 0.5935], ["C", "8f", 0.2433, 0.1686, 0.8936], ["C", "8f", 0.2417, 0.2986, 0.6358], ["O", "4e", 0, 0.3764, 0.25], ["O", "8f", 0.0277, 0.257, 0.662], ["O", "8f", 0.0582, 0.0654, 0.1181], ["S", "8f", 0.1184, 0.4888, 0.5244]], "relaxed_in": "r²SCAN+rVV10", "starting_structure": "a measured one from the Crystallography Open Database"}}, "ground_state": {"method": "r²SCAN+rVV10", "program": "dft", "energy_above_hull_meV_per_atom": 196, "magnetic_order": "ferromagnetic", "kind_of_order_is_decided_in_this_method": false}, "notes_on_the_results": {"notes": ["The layer's gap comes out indirect, with its valence top at Γ and its conduction bottom at a point near k = (0.22, −0.11), but by under 0.1 eV, too little for the method to settle.", "In HSE06, by the DFT code, at the same positions and without spin–orbit coupling, the layer's gap is 3.56 eV. The crystal's gap in HSE06 is 3.33 eV.", "The remaining notes are on the crystal's structure and ground state.", "The magnetic order is undecided, since the lowest states are too close to rank with confidence.", "The gap depends on the order: in r²SCAN+rVV10 and on the same k-points, another state, with opposed spins and no net moment, has a gap that is 0.06 eV wider."]}, "run_times": {"this_property": ["r²SCAN+rVV10 single point, 8 runs (spin-polarised): from 17 s (38 atoms, 16 k-points, cell with vacuum) to 39 s (76 atoms, 32 k-points) on 16 vCPUs (AMD EPYC), summing to 4.2 min.", "r²SCAN+rVV10 relaxation in a fixed cell, 6 runs (spin-polarised): from 33 s (38 atoms, 16 k-points, cell with vacuum, 8 steps) to 90 s (76 atoms, 32 k-points, 8 steps) on 16 vCPUs (AMD EPYC), summing to 5.2 min.", "r²SCAN+rVV10 single point with band energies, 2 runs (38 atoms, 16 k-points, spin-polarised, cell with vacuum): 58 s (bands at 30 k-points) and 71 s (bands at 43 k-points) on 16 vCPUs (AMD EPYC).", "HSE06 single point with band energies (38 atoms, 9 k-points, bands at 3 k-points, spin-polarised, cell with vacuum): 52 s on 32 vCPUs (AMD EPYC).", "HSE06 single point (76 atoms, 12 k-points, spin-polarised): 51 s on 32 vCPUs (AMD EPYC).", "Together these used 4.0 vCPU-hours."]}}